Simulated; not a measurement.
{"formula": "TiW3", "space_group": "Fm-3m", "property": "dilute substitutional solute", "of": {"solute": "Al"}, "method": {"name": "r²SCAN supercell, relaxed in a fixed cell and corrected for its strain", "program": "dft", "known_error": "In pure non-magnetic metals, plain r²SCAN missed 22 measured heats of solution by 0.13 eV on average and up to 0.5, 32 changes of volume by 0.6 Å³ and up to 3.8, with transition metals' the worst, and 18 bindings with a vacancy by 0.07 eV and up to 0.2, and all three heats at saturation were 0.3 to 0.7 eV too high; no compound was checked."}, "notes": ["One atom of Al took the place of one of W or Ti in a supercell of 64 atoms that repeats every 10.9 Å, and the atoms were relaxed in the fixed cell. Each of three unlike sites was calculated.", "No site between the atoms was calculated. Each relaxation kept its starting symmetry, so a lower form with less would have been missed. Zero-point motion and the entropy of vibrations are left out.", "An element's sites are numbered in the order in which the structure lists them.", "The values leave out spin–orbit coupling."], "caution": "The crystal's structure or ground state is in some doubt; see the notes after the results.", "values": {"replaces": "W", "site": ["W", "8c", 0.25, 0.25, 0.25], "heat_of_solution_from_its_element_eV": -0.58, "chemical_potential_of_the_replaced_atom_for_that_heat_from_its_element_eV": -0.11, "heat_of_solution_at_saturation_eV": 0.6, "change_of_volume_Å3_per_solute_atom": -0.1, "strongest_binding_with_a_neighbouring_vacancy_that_is_not_rare_at_that_chemical_potential_eV": 0.22, "that_vacancy_is_of": "W"}, "structure": {"cell": {"a": 6.32}, "sites": [["Ti", "4a", 0, 0, 0], ["W", "4b", 0.5, 0.5, 0.5], ["W", "8c", 0.25, 0.25, 0.25]], "relaxed_in": "r²SCAN", "starting_structure": "an ordered model of a disordered alloy, made by putting other elements into a structure from the Materials Project or the Crystallography Open Database and relaxing it with the learned potential PET-OMat"}, "ground_state": {"method": "r²SCAN", "program": "dft", "energy_above_hull_meV_per_atom": 35, "magnetic_order": "none"}, "notes_on_the_results": {"notes": ["Its heat of solution on W2 is −0.58 eV, counted from fcc Al (space group Fm-3m), so dissolving it gives off heat. That is for the growth of the host that favours the solute most, with a chemical potential, counted from the element at 0 K, of −0.11 eV for W, in equilibrium with elemental Ti. It would be 0.49 eV on Ti and 0.88 eV on W1, in the growth that favours each. At saturation the heat on W2 is 0.60 eV, with chemical potentials, counted from the elements at 0 K, of −1.18 eV for Al and −0.11 eV for W, in equilibrium with solid TiW₄ from our own calculations and solid Ti₃Al from the Materials Project. That heat depends on how stable solid TiW₄ really is, for which only a predicted structure was used. The higher that is, the less dissolves. The host lies 35 meV per atom above its competing phases, which set the chemical potentials. Its own atoms' are on average that much higher, and one element's may be several times that, which would shift the heats.", "Relaxing moves the nearest atoms: 4 Ti by 0.01 Å outwards on average; 10 W by under 0.01 Å on average. By the cell's stress and the host's bulk modulus, each atom of Al would hardly change the crystal's volume, by −0.1 Å³. No moment was put on the solute.", "Its binding energy with a vacancy of W2 at 3.16 Å is 0.22 eV, so they attract. There the Al, which is on W2, moves 0.08 Å away from the empty site. With other neighbours it is 0.50 eV for W1 at 2.74 Å and 0.40 eV for Ti at 2.74 Å. Each is counted from the solute and the vacancy in cells of their own, with every cell corrected for its strain. A lone vacancy takes 3.29 eV on W2, 3.75 eV on Ti and 5.26 eV on W1, in the growth for which the heat of solution is given. A kind that takes over 0.3 eV more than the cheapest is rare, and its binding doesn't count.", "The remaining notes are on the crystal's structure and ground state.", "Another structure of this formula, one built by analogy with a form of TiMo₃, in space group Immm, lies 12 meV per atom below the crystal."]}, "run_times": {"this_property": ["Choice of a supercell: 2 s on 16 vCPUs (Intel Xeon).", "r²SCAN single point, 3 runs (4 atoms, 3,456 k-points): 7 to 8 s each on 4 vCPUs (AMD EPYC), summing to 23 s.", "r²SCAN single point, 18 runs: from 37 s (63 atoms, 3×3×3 k-mesh, spin-polarised) to 4.8 min (63 atoms, 6×6×6 k-mesh) on 16 vCPUs (AMD EPYC), summing to 29 min.", "r²SCAN relaxation in a fixed cell, 18 runs (3×3×3 k-mesh): from 20 s (64 atoms, 3 steps) to 1.7 min (63 atoms, 5 steps) on 16 vCPUs (AMD EPYC), summing to 14 min.", "Together these used 12 vCPU-hours.", "Its runs, timed or not, include those on the perfect crystal, but not any shared ones behind its elements' energies and its competing phases."]}}